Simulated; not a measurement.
{"formula": "Na3I2Br", "space_group": "I4/mmm", "property": "effective masses", "method": {"name": "r²SCAN+rVV10 without spin–orbit coupling or phonons, as the bare bands' conductivity masses, averaged over each edge's carriers at 300 K", "program": "The DFT code and BoltzTraP2 26.3.1", "known_error": "In our tests against HSE06 with spin–orbit coupling, r²SCAN's mean masses were 8% off for the electrons of 12 semiconductors and 13% off for the holes of nine, which were mostly too light."}, "notes": ["A carrier's mass is the harmonic mean over directions.", "The distance to the next band is the least at one k-point, among the states within 0.1 eV of the edge.", "Spin–orbit coupling on its heavy atoms can change the masses markedly.", "Spin–orbit coupling splits a degenerate valence top, and can make the holes' density-of-states mass lighter.", "The remaining notes are on the crystal's structure and ground state.", "The gap of a halide in r²SCAN+rVV10 is typically 25 to 35% too narrow, by our tests.", "With spin–orbit coupling a gap in r²SCAN+rVV10 is usually too narrow, so it needn't be nearer the real one than the gap without."], "values": {"electron_mass_mₑ": 0.31, "electron_masses_by_direction_mₑ": {"in the ab plane": 0.31, "along c": 0.3}, "electron_density_of_states_mass_mₑ": 0.3, "effective_density_of_conduction_states_at_300_K_per_cm3": 4.2e+18, "conduction_bottom_at": "Γ", "distance_to_the_next_conduction_band_eV": 1.34, "hole_mass_mₑ": 1.7, "hole_masses_by_direction_mₑ": {"in the ab plane": 1.3, "along c": 4.2}, "hole_density_of_states_mass_mₑ": 4.4, "effective_density_of_valence_states_at_300_K_per_cm3": 2.3e+20, "valence_top_at": "Γ", "distance_to_the_next_valence_band_eV": 0.0}, "structure": {"cell": {"a": 4.428, "c": 18.684}, "sites": [["Na", "2a", 0, 0, 0], ["Na", "4e", 0, 0, 0.3415], ["I", "4e", 0, 0, 0.1664], ["Br", "2b", 0, 0, 0.5]], "relaxed_in": "r²SCAN+rVV10", "starting_structure": "a calculated one from the Alexandria database"}, "ground_state": {"method": "r²SCAN+rVV10", "program": "dft", "energy_above_hull_meV_per_atom": 15, "magnetic_order": "none"}, "notes_on_the_results": {"notes": ["Two bands meet at the valence top, to within 5 meV."]}, "run_times": {"this_property": ["r²SCAN+rVV10 single point with band energies, 2 runs (6 atoms, 75 k-points): 3 s (bands at 38 k-points) and 6 s (bands at 48 k-points) on 4 vCPUs (AMD EPYC).", "r²SCAN+rVV10 single point with band energies, 4 runs (6 atoms, 75 k-points): from 4 s (bands at 253 k-points) to 9 s (bands at 320 k-points) on 16 vCPUs, summing to 25 s.", "BoltzTraP2, band interpolation and Boltzmann transport (6 atoms, 6 bands, 478 irreducible k-points): 18 s on 4 vCPUs (Intel Xeon).", "Together these used 8.5 vCPU-minutes."]}}